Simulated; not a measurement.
{"material": "amorphous Ta₀.₈La₀.₂O₂.₃ on 4H-SiC", "family": "amorphous insulators on GaN and silicon carbide", "design": {"channel": "4H-SiC", "host": "Ta", "guest": "La", "share": 0.2, "nitrogen": 0}, "what": "one cell of amorphous Ta₀.₈La₀.₂O₂.₃", "formula": "La6Ta24O69", "method": "Quenched from the melt with the learned potential PET-MAD, which also gave the vibrations, and relaxed with its cell in r²SCAN (our DFT code). The gap with vibrations is from one snapshot, so its difference from the gap at rest is noisy. A gap is at Γ. It passes over one filled level for every 20 anions, and up to as many empty ones that are spread over fewer than ten atoms. The optical permittivity is from r²SCAN in VASP.", "check_against_measurements": {"summary": "Barriers for holes were compared with 18 photoemission values from three groups, mostly of simple oxides on GaN. A change of insulator within one group's values was 0.63 eV off, against 1.03 eV for predicting no change, but among the metal oxides alone it was hardly better than predicting no change. Barriers for electrons failed the same check (1.6 eV off, no better than no change), and oxynitrides, the interface's own dipole and the other properties are unchecked.", "properties": {"barrier for holes": {"bar": "missed, with an error in a change of 0.63 eV, where 0.5 was allowed and predicting no change gives 1.03", "least_change_taken_as_resolved": "0.65 eV"}}, "failed": {"barrier for electrons": "an error in a change of 1.63 eV, against a bar of 0.50 and 1.60 for predicting no change"}}, "known_limit": "Against 12 measured cases on GaN and SiC, ten of this method's conduction edges were within about 0.8 eV, as often high as low. MgO's was about 3 eV too low, and that of an oxide of Al and Ti 1.5 eV too high. So a change in the barrier for electrons between insulators was no better than predicting none.", "caveats": ["By our own rule, a cell is partly crystallised if its cations' strongest Bragg peak is over half a perfect crystal's. Glassy ones have 0.15 to 0.4 of it, and some lie between.", "The hybrid's gaps of these glasses can miss those of real films by about 2 eV either way. Silica's is 9.9 eV against a measured 8.9 (Afanas'ev and Stesmans, 2000), and MgO's barriers on GaN are 2.3 eV for holes and 0.1 for electrons, against a measured 1.2 and 2.8 (Supardan and colleagues, 2019)."], "quench_ps": 13.8, "partly_crystallised": false, "density_g_cm3": 7.188, "optical_permittivity_zz": 4.176, "gap_ev": {"r2scan": 4.022, "hse06": 5.095, "dielectric_dependent_pbe0": 5.765, "dielectric_dependent_pbe0_with_vibrations": 5.495}, "cations": {"La": {"anions_around": 7.5, "median_bond_angstrom": 2.511}, "Ta": {"anions_around": 5.75, "median_bond_angstrom": 1.984}}, "largest_force_left_ev_angstrom": 0.044, "structure_from_learned_potential": {"lattice_angstrom": [[11.321, 0.0, 0.0], [0.0, 11.321, 0.0], [0.0, 0.0, 11.321]], "sites_fractional": [["O", 0.7027, 0.5795, 0.5587], ["Ta", 0.1209, 0.2349, 0.8675], ["Ta", 0.5884, 0.3201, 0.7802], ["Ta", 0.4508, 0.7452, 0.632], ["O", 0.6035, 0.9459, 0.8635], ["O", 0.2235, 0.3749, 0.8379], ["O", 0.5022, 0.2827, 0.3736], ["Ta", 0.9038, 0.987, 0.6495], ["La", 0.8587, 0.1489, 0.9563], ["O", 0.5908, 0.6392, 0.0318], ["O", 0.9763, 0.1106, 0.5574], ["O", 0.0209, 0.8666, 0.0455], ["Ta", 0.2566, 0.232, 0.5895], ["Ta", 0.4106, 0.7911, 0.3639], ["O", 0.4577, 0.4263, 0.8156], ["O", 0.5308, 0.1318, 0.7671], ["O", 0.5615, 0.8135, 0.2501], ["O", 0.8946, 0.1562, 0.1649], ["Ta", 0.8276, 0.4943, 0.6342], ["O", 0.0979, 0.0727, 0.9317], ["Ta", 0.6104, 0.7788, 0.9173], ["La", 0.2526, 0.5468, 0.2342], ["O", 0.3298, 0.3723, 0.6223], ["O", 0.3587, 0.1442, 0.2446], ["O", 0.1478, 0.2897, 0.486], ["O", 0.7752, 0.1253, 0.6524], ["O", 0.1265, 0.1551, 0.1973], ["O", 0.6926, 0.5009, 0.2227], ["O", 0.1127, 0.3947, 0.2667], ["Ta", 0.8946, 0.6452, 0.8861], ["O", 0.6919, 0.8399, 0.0549], ["O", 0.1611, 0.5476, 0.6744], ["Ta", 0.6671, 0.9409, 0.19], ["O", 0.9517, 0.2737, 0.3691], ["O", 0.5815, 0.0588, 0.2695], ["O", 0.4714, 0.6083, 0.2896], ["O", 0.274, 0.7514, 0.2729], ["Ta", 0.3583, 0.3729, 0.9559], ["O", 0.9566, 0.3922, 0.5753], ["O", 0.4176, 0.0544, 0.0208], ["O", 0.5477, 0.7177, 0.7679], ["O", 0.7075, 0.429, 0.75], ["Ta", 0.6092, 0.0209, 0.6597], ["O", 0.5523, 0.302, 0.6262], ["O", 0.2634, 0.232, 0.0015], ["O", 0.8724, 0.6139, 0.0431], ["La", 0.9626, 0.0382, 0.3371], ["O", 0.1532, 0.5513, 0.435], ["O", 0.8994, 0.4148, 0.1592], ["La", 0.7683, 0.7561, 0.4801], ["O", 0.9047, 0.5122, 0.7949], ["O", 0.9296, 0.884, 0.5193], ["Ta", 0.5549, 0.0975, 0.9433], ["O", 0.576, 0.0714, 0.5114], ["O", 0.4829, 0.9109, 0.655], ["O", 0.3633, 0.4389, 0.101], ["O", 0.0335, 0.6539, 0.2057], ["O", 0.4899, 0.2658, 0.9518], ["O", 0.8959, 0.9788, 0.8318], ["Ta", 0.2688, 0.0997, 0.1203], ["O", 0.2176, 0.6944, 0.0606], ["O", 0.0353, 0.2885, 0.0159], ["O", 0.6718, 0.0652, 0.06], ["O", 0.4033, 0.9478, 0.369], ["O", 0.9779, 0.2387, 0.7993], ["Ta", 0.6106, 0.6378, 0.1956], ["Ta", 0.0502, 0.4236, 0.4289], ["Ta", 0.3006, 0.7312, 0.9208], ["O", 0.0678, 0.8686, 0.31], ["O", 0.4409, 0.7944, 0.9664], ["La", 0.1072, 0.7249, 0.5883], ["O", 0.3071, 0.7104, 0.7394], ["O", 0.76, 0.7275, 0.8461], ["Ta", 0.4723, 0.1248, 0.3778], ["O", 0.3155, 0.559, 0.8983], ["Ta", 0.0012, 0.2822, 0.1813], ["O", 0.2286, 0.9407, 0.133], ["Ta", 0.3091, 0.5159, 0.7253], ["O", 0.0582, 0.9162, 0.7033], ["O", 0.7811, 0.1311, 0.4092], ["Ta", 0.1214, 0.8075, 0.1715], ["O", 0.5416, 0.7487, 0.4857], ["O", 0.9169, 0.5231, 0.3729], ["O", 0.7494, 0.3641, 0.5265], ["O", 0.2182, 0.8713, 0.883], ["O", 0.0258, 0.7364, 0.8475], ["O", 0.3471, 0.13, 0.5039], ["Ta", 0.0552, 0.915, 0.8808], ["O", 0.4303, 0.5696, 0.6131], ["O", 0.2028, 0.1636, 0.7298], ["O", 0.7397, 0.9072, 0.6411], ["Ta", 0.8446, 0.2263, 0.5147], ["Ta", 0.8798, 0.571, 0.2162], ["La", 0.5558, 0.4449, 0.4813], ["O", 0.319, 0.7663, 0.511], ["O", 0.9134, 0.6403, 0.5978], ["O", 0.766, 0.6956, 0.2641], ["O", 0.6893, 0.2182, 0.8859], ["O", 0.7984, 0.9267, 0.2786]]}, "structure_after_r2scan": {"lattice_angstrom": [[11.318, -0.026, 0.205], [-0.026, 11.446, 0.265], [0.205, 0.265, 11.209]], "sites_fractional": [["O", 0.7042, 0.5798, 0.5496], ["Ta", 0.1244, 0.2354, 0.8668], ["Ta", 0.5856, 0.3146, 0.7779], ["Ta", 0.4492, 0.747, 0.6322], ["O", 0.6002, 0.9378, 0.868], ["O", 0.2284, 0.3754, 0.8381], ["O", 0.5157, 0.282, 0.3696], ["Ta", 0.8987, 0.9872, 0.654], ["La", 0.8618, 0.1543, 0.9576], ["O", 0.5858, 0.626, 0.0256], ["O", 0.9708, 0.1114, 0.5562], ["O", 0.0209, 0.859, 0.044], ["Ta", 0.2663, 0.2386, 0.5878], ["Ta", 0.4057, 0.7959, 0.3626], ["O", 0.4599, 0.4249, 0.8125], ["O", 0.5296, 0.1259, 0.7693], ["O", 0.5612, 0.8186, 0.2613], ["O", 0.8963, 0.1602, 0.1671], ["Ta", 0.8283, 0.4947, 0.6274], ["O", 0.0912, 0.0725, 0.9307], ["Ta", 0.6046, 0.7682, 0.9165], ["La", 0.2607, 0.5486, 0.2301], ["O", 0.3307, 0.3822, 0.6154], ["O", 0.36, 0.1528, 0.2478], ["O", 0.1498, 0.2881, 0.4902], ["O", 0.7691, 0.1232, 0.6538], ["O", 0.1259, 0.1562, 0.2044], ["O", 0.6915, 0.517, 0.2274], ["O", 0.1154, 0.3964, 0.2588], ["Ta", 0.8932, 0.6449, 0.8814], ["O", 0.6744, 0.8136, 0.0732], ["O", 0.16, 0.5513, 0.6739], ["Ta", 0.6707, 0.9395, 0.1933], ["O", 0.9562, 0.2731, 0.3709], ["O", 0.585, 0.0581, 0.2636], ["O", 0.4727, 0.6183, 0.2851], ["O", 0.2705, 0.7546, 0.2725], ["Ta", 0.3614, 0.3676, 0.9565], ["O", 0.9564, 0.3929, 0.576], ["O", 0.4251, 0.0512, 0.0355], ["O", 0.5438, 0.7133, 0.7717], ["O", 0.7085, 0.4206, 0.7449], ["Ta", 0.605, 0.0168, 0.6605], ["O", 0.5476, 0.3006, 0.6243], ["O", 0.2636, 0.2235, 0.9993], ["O", 0.8761, 0.6116, 0.0423], ["La", 0.965, 0.0403, 0.3406], ["O", 0.1638, 0.5404, 0.4271], ["O", 0.8951, 0.4145, 0.1668], ["La", 0.7716, 0.7626, 0.476], ["O", 0.8956, 0.5154, 0.7915], ["O", 0.93, 0.8867, 0.5251], ["Ta", 0.5593, 0.0885, 0.9433], ["O", 0.5739, 0.0669, 0.5092], ["O", 0.4769, 0.9091, 0.6632], ["O", 0.3641, 0.4255, 0.103], ["O", 0.0321, 0.6541, 0.2082], ["O", 0.4899, 0.2583, 0.9489], ["O", 0.8948, 0.9811, 0.8356], ["Ta", 0.2696, 0.1014, 0.129], ["O", 0.2137, 0.6915, 0.062], ["O", 0.0393, 0.2939, 0.0139], ["O", 0.6854, 0.047, 0.0509], ["O", 0.3977, 0.9507, 0.3636], ["O", 0.9844, 0.2448, 0.7971], ["Ta", 0.615, 0.6554, 0.1874], ["Ta", 0.0549, 0.4202, 0.4254], ["Ta", 0.2993, 0.7282, 0.9193], ["O", 0.0539, 0.8627, 0.3108], ["O", 0.4352, 0.7883, 0.9733], ["La", 0.1029, 0.7349, 0.5991], ["O", 0.3026, 0.7091, 0.7392], ["O", 0.7603, 0.7319, 0.8479], ["Ta", 0.476, 0.1282, 0.3736], ["O", 0.316, 0.5563, 0.8993], ["Ta", 0.0003, 0.2881, 0.1811], ["O", 0.2212, 0.9453, 0.1351], ["Ta", 0.3063, 0.5173, 0.7247], ["O", 0.0586, 0.9244, 0.7015], ["O", 0.7782, 0.1366, 0.4075], ["Ta", 0.1193, 0.8053, 0.1756], ["O", 0.5405, 0.7566, 0.4855], ["O", 0.9197, 0.5184, 0.3753], ["O", 0.7508, 0.3673, 0.5196], ["O", 0.2179, 0.8693, 0.8788], ["O", 0.0237, 0.7388, 0.8365], ["O", 0.3513, 0.1335, 0.502], ["Ta", 0.0568, 0.9175, 0.8804], ["O", 0.4341, 0.5745, 0.6145], ["O", 0.2136, 0.1683, 0.7326], ["O", 0.7361, 0.9075, 0.6444], ["Ta", 0.8399, 0.2271, 0.5119], ["Ta", 0.8782, 0.5726, 0.2196], ["La", 0.5611, 0.4496, 0.473], ["O", 0.3169, 0.7685, 0.5147], ["O", 0.9136, 0.6431, 0.5925], ["O", 0.774, 0.7009, 0.2658], ["O", 0.6878, 0.2104, 0.8847], ["O", 0.798, 0.9286, 0.286]]}, "run_times": ["r²SCAN and HSE06 on the channel's crystal in our DFT code (8 atoms): 8 s on 16 vCPUs (Intel Xeon).", "melt, quench and vibrations of the glass with PET-MAD, 6 runs (99 atoms): 1,501 to 2,446 s each on 4 vCPUs (AMD EPYC).", "r²SCAN relaxation of the glass in our DFT code, 6 runs (99 atoms): 170 to 598 s each on 16 vCPUs (AMD EPYC, Intel Xeon).", "levels of the glass in our DFT code, once with HSE06 and twice with dielectric-dependent PBE0, 6 runs (99 atoms): 294 to 474 s each on 16 vCPUs (AMD EPYC, Intel Xeon).", "melt and quench of the insulator on the channel with PET-MAD, 10 runs (279 atoms): 674 to 2,924 s each on 16 vCPUs (AMD EPYC, Intel Xeon).", "r²SCAN relaxation of the stack in our DFT code, 10 runs (375 atoms): 217 to 398 s each on 16 vCPUs (AMD EPYC, Intel Xeon)."]}